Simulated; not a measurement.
{"formula": "Ti2VTe4", "space_group": "Cm", "property": "band gap", "method": {"name": "HSE06, without phonons or spin–orbit coupling", "program": "dft", "known_error": "In our tests on 44 magnetic insulators of 3d metals, HSE06 missed the measured gap, mostly an edge of absorption, by 0.7 eV on average, and was usually too wide."}, "notes": ["Whether the gap is direct is judged in the zone of the magnetic cell, which is twice as large as the crystal's primitive cell and folds its bands.", "Spin–orbit coupling, which is left out, may narrow or close this gap.", "In our tests on 257 tellurides, it took 0.2 eV off the gap in the median, and up to 0.6.", "HSE06 can open a false gap in a magnetic chalcogenide, pnictide or intermetallic compound of V, Cr, Fe, Co or Ni that is really a metal, or make a real gap far too wide: in one of our tests three times the measured one.", "HSE06 with spin–orbit coupling isn't set up here for magnets.", "The remaining notes are on the crystal's structure and ground state.", "r²SCAN can choose the wrong magnetic order, or give one to a crystal that really has none."], "caution": "The crystal's structure or ground state is in some doubt; see the notes after the results.", "structure": {"cell": {"a": 14.439, "b": 3.96, "c": 7.018, "beta": 118.48}, "sites": [["Ti", "2a", 0, 0, 0], ["Ti", "2a", 0.2417, 0, 0.2805], ["V", "2a", 0.496, 0, 0.5645], ["Te", "2a", 0.1318, 0, 0.8289], ["Te", "2a", 0.3627, 0, 0.7421], ["Te", "2a", 0.612, 0, 0.323], ["Te", "2a", 0.8785, 0, 0.2499]], "relaxed_in": "r²SCAN", "starting_structure": "a calculated one from the Materials Project"}, "values": {"band_gap_eV": 0.45, "gap_type": "indirect", "least_direct_gap_eV": 0.62, "band_gap_with_spin_orbit_eV": null}, "ground_state": {"method": "r²SCAN", "program": "dft", "energy_above_hull_meV_per_atom": 28, "band_gap_eV": 0.06, "band_gap_with_spin_orbit_eV": 0.0, "magnetic_order": "antiferromagnetic", "kind_of_order_is_decided_in_this_method": false}, "notes_on_the_results": {"notes": ["The remaining notes are on the crystal's structure and ground state.", "The crystal lies 28 meV per atom above another structure of this formula, one from the Materials Project in space group C2/m.", "The magnetic order is undecided, since the lowest states are too close to rank with confidence.", "In its magnetic order, a distortion strains the crystal by up to 0.4% and shifts atoms by up to 0.02 Å, which is averaged out in the structure that is given.", "Calculated moments can open a gap as narrow as this crystal's in one that is really a metal, as r²SCAN's do in TaSe₂, though a real gap may also be wider."]}, "run_times": {"this_property": ["HSE06 single point with band energies, 3 runs (14 atoms, 3×3×3 k-mesh, spin-polarised): from 1.8 min (bands at 7 k-points) to 3.0 min (bands at 10 k-points) on 16 vCPUs (AMD EPYC), summing to 7.2 min.", "PBEsol+U single point, 6 runs (14 atoms, 8 k-points, spin-polarised): 23 to 46 s each on 4 vCPUs (Intel Xeon), summing to 3.1 min.", "PBEsol+U search for the lowest filling of the orbitals (14 atoms, 8 k-points, spin-polarised, light settings): 6.4 min on 4 vCPUs (Intel Xeon).", "Together these used 2.5 vCPU-hours."]}}